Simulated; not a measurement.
{"formula": "Ba3Si4", "space_group": "P4_2/mnm", "property": "surface energy and band edges", "of": {"face": "(0 0 1)", "termination": "half a plane of Ba, with Ba at 0.96 Å beneath it as cut"}, "method": {"name": "r²SCAN on a slab, with HSE06 for the band edges that are marked so", "program": "dft", "known_error": "In our tests on ten faces, ionisation energies were on average 0.4 eV off in HSE06 and 0.8 in r²SCAN, and up to 1.1 and 1.7 too low (MgO), and seven faces' affinities 0.3 and 0.4 eV off on average, and up to 0.9 and 1.2; the surface energy is untested."}, "notes": ["The band edges given are the crystal's own.", "The surface stress is rough: in our test on one face of a metal, it went from 0.8 to 1.9 N/m with the mesh and the thickness.", "The cut leaves half of one plane on each side, and a face that ends in a whole plane can have very different values.", "The cut breaks 16.3 Ba–Si (3.29 to 3.55 Å) and 5.4 Ba–Ba (4.38 Å) bonds per nm², for the two new faces together.", "The slab is bare and stoichiometric. A learned potential (PET-OMat) chose its cut and starting positions, from which r²SCAN relaxed it, with its middle held. A reconstruction may have been missed."], "caution": "Some of these results are doubtful; see the notes after them.", "values": {"surface_energy_J_per_m2": 0.68, "ionisation_energy_eV": 2.51, "electron_affinity_eV": 2.41, "ionisation_energy_hse06_eV": 2.72, "electron_affinity_hse06_eV": 2.38, "work_function_eV": 2.35, "gap_at_face_eV": 0.0, "tensile_surface_stress_averaged_over_directions_N_per_m": 0.4, "outer_atoms_move_out_from_slab_middle_A": {"Ba": -0.18}}, "structure": {"cell": {"a": 8.585, "c": 11.909}, "sites": [["Ba", "4d", 0, 0.5, 0.25], ["Ba", "4e", 0, 0, 0.1689], ["Ba", "4f", 0.3368, 0.3368, 0], ["Si", "8i", 0.1027, 0.7003, 0], ["Si", "8j", 0.2006, 0.2006, 0.3546]], "relaxed_in": "r²SCAN", "starting_structure": "a calculated one from the Materials Project", "slab": {"atoms": 112, "thickness_A": 23.8, "surface_cell": {"a": 8.58, "b": 17.17, "gamma": 90.0}}}, "ground_state": {"method": "r²SCAN", "program": "dft", "energy_above_hull_meV_per_atom": 0, "magnetic_order": "none"}, "notes_on_the_results": {"notes": ["Relaxing forms new Si–Si bonds of 2.48 Å.", "The face has states of its own at the Fermi level. Moments or a larger reconstruction could open a gap and lower the energy.", "HSE06 was run on a mesh that is coarse for a slab with no gap, so its band edges are less sure.", "The surface stress isn't converged with thickness: a thinner slab gives 0.2 N/m.", "Another cut of this face, which the learned potential puts about as low or lower, wasn't calculated to the end or failed a check.", "The remaining notes are on the crystal's structure and ground state.", "In r²SCAN, a gap as narrow as this crystal's is often half the real one, or less."]}, "run_times": {"this_property": ["The learned potential PET-OMat, first guess at the structure, which DFT may not use (28 atoms): 9 s on 4 vCPUs (AMD EPYC).", "The learned potential PET-OMat, screening and relaxations of candidate slabs, 4 runs (at most 128 atoms): from 47 s (1 face) to 8.6 min (13 faces) on 16 vCPUs, summing to 13 min.", "r²SCAN relaxation in a fixed cell, 17 runs (cell with vacuum): from 22 s (28 atoms, 9 k-points, 6 steps) to 4.4 min (112 atoms, 15 k-points, 5 steps) on 16 vCPUs (AMD EPYC), summing to 29 min.", "r²SCAN single point, 23 runs: from 21 s (28 atoms, 294 k-points) to 5.8 min (112 atoms, 28 k-points, cell with vacuum) on 16 vCPUs (AMD EPYC), summing to 36 min.", "r²SCAN single point, 2 runs (28 atoms, 48 k-points): 24 to 28 s each on 4 vCPUs (AMD EPYC).", "r²SCAN single point with band energies, 2 runs (cell with vacuum): 4.1 min (84 atoms, 35 k-points, bands at 17 k-points) and 8.4 min (112 atoms, 28 k-points, bands at 14 k-points) on 16 vCPUs (AMD EPYC).", "r²SCAN single point with band energies (28 atoms, 32 k-points, bands at 1 k-point): 22 s on 4 vCPUs (AMD EPYC).", "HSE06 single point with band energies, 2 runs (28 atoms, 3×3×3 k-mesh): 41 s (bands at 1 k-point) and 58 s (bands at 5 k-points) on 32 vCPUs (AMD EPYC).", "HSE06 single point, 2 runs (56 atoms, 6 k-points, cell with vacuum): 19 to 23 min each on 32 vCPUs (AMD EPYC).", "HSE06 single point (56 atoms, 6 k-points, cell with vacuum): 52 min on 16 vCPUs (AMD EPYC).", "Together these used 61 vCPU-hours.", "These runs were for 6 cuts of its faces together."]}}